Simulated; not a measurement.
{"formula": "Ta3MnFe8", "space_group": "R3m", "property": "relaxed structure and formation energy", "method": {"name": "r²SCAN", "program": "dft", "known_error": "On magnetic metals in our tests, it missed measured formation enthalpies by 0.08 eV per atom and volumes by 2% on average. Its competing phases and elements may have used any of our builds. Put on one zero, their energies agreed within 0.13 meV per atom in nine of ten, but about one magnetic run in fifty ended in another state."}, "notes": ["A learned potential took the relaxation's first steps, and DFT finished it. No distortion of lower symmetry was looked for, except any that an order of spins or orbitals brings, so the crystal may be unstable against one.", "The values with spin–orbit coupling rest on a further run, with no atom moved and the spins started along c. All the others leave it out.", "The hull is built from a list of measured and predicted phases of these elements, in the same method. Most of those were relaxed by a learned potential and then loosely by DFT, which in a few left the potential's cell as it was.", "In our tests the cohesive energies of 22 transition metals missed by 0.4 eV per atom on average, and a compound carries its elements' errors in proportion.", "The states at the Fermi level are averaged over about 0.1 eV.", "A label such as Ta1 counts that element's sites, in the structure's order.", "The formation energy is relative to bcc Ta, antiferromagnetic δ-Mn (lower in r²SCAN than its usual form) and ferromagnetic bcc Fe.", "Our list of phases has no other structure of this formula, so none was compared.", "r²SCAN puts the magnetic metals Cr, Fe and Co too low in energy beside many of their compounds, so one that has been made can seem unstable, most of all where that element is among its competing phases. In our tests, the formation energies of CoSb, Co₂P, Zr₂Co, HfCo₂, FeGe, FeSi and Cr₃Si lay about 0.1 to 0.2 eV per atom above measured ones, but those of Pt's alloys with Cr or Fe (CrPt₃, FePt, FePt₃ and Fe₃Pt) lay about as far below.", "r²SCAN can give a metal moments that are too large, or that the real one lacks, and can choose the wrong order."], "structure": {"cell": {"a": 4.819, "c": 23.648}, "sites": [["Ta", "3a", 0, 0, 0], ["Ta", "3a", 0, 0, 0.1269], ["Ta", "3a", 0, 0, 0.5065], ["Mn", "3a", 0, 0, 0.6282], ["Fe", "3a", 0, 0, 0.3152], ["Fe", "3a", 0, 0, 0.8151], ["Fe", "9b", 0.1667, 0.8333, 0.3985], ["Fe", "9b", 0.1671, 0.8329, 0.8987]], "relaxed_in": "r²SCAN", "before_relaxation": {"source": "a calculated one from the Alexandria database", "space_group": "R3m", "cell": {"a": 4.796, "c": 23.439}, "sites": [["Ta", "3a", 0, 0, 0], ["Ta", "3a", 0, 0, 0.1264], ["Ta", "3a", 0, 0, 0.5074], ["Mn", "3a", 0, 0, 0.6289], ["Fe", "3a", 0, 0, 0.3154], ["Fe", "3a", 0, 0, 0.8151], ["Fe", "9b", 0.1667, 0.8333, 0.3989], ["Fe", "9b", 0.1671, 0.8329, 0.8986]]}}, "values": {"formation_energy_eV_per_atom": -0.101, "energy_above_hull_meV_per_atom": 0, "cohesive_energy_eV_per_atom": 5.47, "band_gap_eV": 0.0, "states_at_fermi_level_per_eV_per_atom": 0.57, "unenhanced_sommerfeld_coefficient_mJ_per_K2_per_mol_of_atoms": 1.33, "density_g_per_cm3": 10.94, "volume_Å3_per_atom": 13.21, "magnetic_order": "ferrimagnetic", "kind_of_order_is_decided_in_this_method": true, "net_moment_μB_per_formula_unit": 19.74, "formation_energy_with_spin_orbit_eV_per_atom": -0.104, "band_gap_with_spin_orbit_eV": 0.0, "states_at_fermi_level_with_spin_orbit_per_eV_per_atom": 0.58, "dimensions_of_bonding": 3, "is_polar": true, "nearest_neighbours_Å": {"Fe–Fe": 2.4, "Ta–Fe": 2.77, "Mn–Fe": 2.82}, "neighbours": {"Ta1": "12 Fe (3 at 2.77, 3 at 2.81 and 6 at 2.86 Å), 3 Mn at 2.93 Å and 1 Ta at 3.00 Å", "Ta2": "12 Fe (6 at 2.82, 3 at 2.83 and 3 at 2.85 Å) and 4 Ta (3 at 2.99 and 1 at 3.00 Å)", "Ta3": "12 Fe (6 at 2.78, 3 at 2.84 and 3 at 2.91 Å), 1 Mn at 2.88 Å and 3 Ta at 2.99 Å", "Mn": "12 Fe (6 at 2.82 and 6 at 2.83 Å) and 4 Ta (1 at 2.88 and 3 at 2.93 Å)", "Fe1": "6 Fe at 2.41 Å, 3 Ta at 2.81 Å and 3 Mn at 2.82 Å [icosahedron]", "Fe2": "6 Fe (3 at 2.41 and 3 at 2.42 Å) and 6 Ta (3 at 2.83 and 3 at 2.84 Å) [icosahedron]", "Fe3": "6 Fe at 2.41 Å, 5 Ta (2 at 2.82, 2 at 2.86 and 1 at 2.91 Å) and 1 Mn at 2.82 Å [icosahedron]", "Fe4": "6 Fe (2 at 2.40, 1 at 2.41 and 3 at 2.42 Å), 4 Ta (1 at 2.77, 2 at 2.78 and 1 at 2.85 Å) and 2 Mn at 2.83 Å [icosahedron]"}, "lowest_mixture_of_other_formulas": [{"formula": "TaFe2", "space_group": "P6_3/mmc", "share_of_atoms": 0.5, "formation_energy_eV_per_atom": -0.083, "structure_is_from": "the Materials Project"}, {"formula": "TaMnFe4", "space_group": "F-43m", "share_of_atoms": 0.5, "formation_energy_eV_per_atom": -0.107, "structure_is_from": "Alexandria"}], "energy_above_that_mixture_meV_per_atom": -6}, "notes_on_the_results": {"notes": ["The relaxed crystal is itself among the listed phases, one from Alexandria."]}, "run_times": {"relaxation_and_ground_state": ["The learned potential PET-OMat, first guess at the structure, which DFT may not use (12 atoms): 10 s on 4 vCPUs (AMD EPYC).", "r²SCAN single point, 2 runs (12 atoms, spin-polarised): 42 s (64 k-points) and 78 s (242 k-points, light settings) on 4 vCPUs (AMD EPYC).", "r²SCAN relaxation, 3 runs (spin-polarised): from 25 s (12 atoms, 256 k-points, 6 steps) to 1.7 min (24 atoms, 120 k-points, 8 steps) on 16 vCPUs (AMD EPYC), summing to 2.8 min.", "r²SCAN single point, 17 runs (12 atoms, spin-polarised, light settings): from 26 s to 56 s (both of those: 242 k-points) on 4 vCPUs (AMD EPYC), summing to 9.0 min.", "r²SCAN single point, 20 runs (spin-polarised): from 13 s (24 atoms, 121 k-points, light settings) to 71 s (24 atoms, 128 k-points, light settings) on 16 vCPUs (AMD EPYC), summing to 8.2 min.", "r²SCAN single point with band energies (12 atoms, 500 k-points, bands at 154 k-points, spin-polarised): 41 s on 16 vCPUs (AMD EPYC).", "r²SCAN single point with density of states (12 atoms, 108 k-points, 864-point k-mesh for the density of states, spin-polarised): 18 s on 16 vCPUs (AMD EPYC).", "r²SCAN+SOC single point with density of states (12 atoms, 108 k-points, 864-point k-mesh for the density of states): 47 s on 16 vCPUs (AMD EPYC).", "Together these used 4.2 vCPU-hours."]}}